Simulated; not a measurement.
{"formula": "RuAl", "space_group": "Pm-3m", "property": "relaxed structure and ground state", "method": {"name": "optB86b-vdW", "program": "VASP 6.6.1", "in_general": "The crystal is relaxed with density functional theory in VASP, a plane-wave PAW code, using optB86b-vdW, a nonlocal van der Waals functional, with spin. DFT starts from a learned potential's guess (PET-MAD or PET-OMat) where that lies near the starting structure, and from the starting structure too where the guess goes far. A few collinear magnetic orders are tried wherever a moment survives, and the relaxation keeps the starting symmetry unless such an order lowers it. All this is at 0 K, for perfectly ordered crystals, without zero-point energy, spin–orbit coupling or a Hubbard U. VASP gives the energies, forces and stresses, and our own optimiser moves the atoms and the cell, with the stress corrected for the finite cutoff."}, "structure": {"cell": {"a": 2.99}, "sites": [["Ru", "1a", 0, 0, 0], ["Al", "1b", 0.5, 0.5, 0.5]], "relaxed_in": "optB86b-vdW", "starting_structure": "a measured one from the Crystallography Open Database", "before_relaxation": {"space_group": "Pm-3m", "cell": {"a": 2.992}, "sites": [["Ru", "1a", 0, 0, 0], ["Al", "1b", 0.5, 0.5, 0.5]]}}, "values": {"volume_Å3_per_atom": 13.36, "density_g_per_cm3": 7.96, "formation_energy_eV_per_atom": -0.63, "band_gap_eV": 0.0, "magnetic_order": "none"}, "measured": ["Measured at an unlisted temperature: a = 2.992 Å (Acta Metallurgica 41, 863, 1993; COD 1527371). The relaxed volume is 0.2% smaller."], "notes_on_the_results": {"notes": ["Relaxed RuAl: space group Pm-3m, 2 atoms in the primitive cell, 13.36 Å³ per atom, 7.96 g/cm³", "Neighbours: Ru has 8 Al at 2.59 Å and 6 Ru at 2.99 Å. Al has 8 Ru at 2.59 Å and 6 Al at 2.99 Å.", "Formation energy: −0.630 eV per atom, from hcp Ru (space group P6_3/mmc) and fcc Al (space group Fm-3m).", "Magnetism: no moments. No lower state came from starting with parallel spins.", "Band gap (optB86b-vdW): none, so it is a metal. The density of states at the Fermi level, averaged over about 0.1 eV, is 0.81 per eV per atom."]}, "run_times": {"this_calculation": ["VASP, optB86b-vdW single point, 3 runs (2 atoms, light settings): from 9 s (1,458 k-points) to 14 s (1,458 k-points, spin-polarised) on 16 vCPUs, summing to 34 s.", "The learned potential PET-OMat, finite-difference Hessian to precondition DFT's relaxation, 2 runs (2 atoms): 7 to 8 s each on 4 vCPUs (Intel Xeon).", "VASP, optB86b-vdW relaxation, 2 runs (2 atoms, 3 steps): 31 s (13×13×13 k-mesh) and 78 s (4,394 k-points) on 16 vCPUs.", "VASP, optB86b-vdW single point with band energies (2 atoms, 1,458 k-points, bands at 146 k-points): 16 s on 16 vCPUs (AMD EPYC).", "Together these used 43 vCPU-minutes."]}}